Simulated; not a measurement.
{"series": "Selective deposition: Mo(cht)(CO)₃ [tricarbonyl(cycloheptatriene)molybdenum], with no inhibitor, on two surfaces. The first is bare Mo(110), and the second is each member in turn", "what_changes": "the second surface", "about": "These values are gathered from the members' own records, and the series may have further members that aren't given here. A pair of members is compared in the methods that have both. The methods disagree on it if two put it in opposite orders, each by more than any stated margin, and it's otherwise too close to tell if one is within that margin. Signs are counted likewise. A percentage is null where the mean size is within the margin. Agreement between methods doesn't show that they're right.", "quantities": [{"quantity": "log₁₀ of the precursor's uptake on the first surface over that on the second, at 250 °C", "methods_and_checks": ["Plane-wave PAW DFT, on periodic slabs. Learned potentials quenched any glass and proposed the poses and paths, and r²SCAN+rVV10 refined the lowest, so it gives the structures, bond lengths and charges. The other functionals' energies are single points on those structures, with hybrids only where the slab has a gap. A lower pose or path may exist, and only a few sorts of first reaction were searched. Rates are by transition-state theory, with the precursor at 10 Pa, and some vibrations only estimated. They can't exceed the collisions, so methods that reach that limit agree whatever their barriers. The precursor's uptake is how often an empty site gains it for at least a second. Where the bound molecule stays that long, every collision is assumed to count, less any that a calculated saddle before that state turns back. Otherwise it's the collisions times the chance of its likeliest reaction that leaves its central atom there. It has a range where a product can fall back or carry that atom off, or where the whole molecule, if it ignored its neighbours, would fill most sites but leaves within a second, as the further step that uses that state up takes a second or no time. Where r²SCAN+rVV10 has a by-product leave within that second, its calculated exit is the further step, and gives no range. A method that gives a member such a range has no value for it, so the tallies leave it out, and can overstate the agreement. An H that splits off on a metal is assumed not to return. rev-vdW-DF2 and optB88-vdW are close kin, so their agreement shows little. A star marks what is bound to the surface, and ·H a molecule or ligand that has taken up a hydrogen. This method's transition states missed our check against measurements: r²SCAN+rVV10 put 18 of 19, mostly of small molecules on silicon and metals, lower against the gas than experiments do, and was off by 0.38 eV on average (76% of their mean size, or 3.7 decades in a rate at 250 °C), and rev-vdW-DF2 by 0.30 eV (59%). A second check judged r²SCAN+rVV10's mean errors by pass marks that we fixed beforehand. Its measurements are mostly of small molecules, and its desorptions mostly of weakly bound ones, near 200 K. The 55 free-energy barriers to desorption from metals were 22% off, mostly too high, which passes, but is no better than guessing one value for all (rev-vdW-DF2 was 30% off, mostly too low, and misses). Without Au and Ag r²SCAN+rVV10's error is 32%, which would miss. The 31 on bare oxides and graphite were 18% off, which passes (rev-vdW-DF2 was 29% off, and misses). The 20 prefactors of desorption were 1.5 decades off, mostly too high, which only just passes, but is no better than guessing one value for all. The 16 free-energy barriers to a first reaction on metals were 26% off, mostly too low, which misses (rev-vdW-DF2 was 26% off, mostly too low, and misses). The 14 free-energy barriers to a layer's decomposition on metals were 51% off, mostly too high, which misses, and is no better than guessing one value for all (rev-vdW-DF2 was 50% off, and misses). The worst was four times too high, in a perfect layer that left its fragments no free site, and 3 more layers gave no value. The 10 chances that a precursor reacts at a collision were 4.2 decades off, too high in 8, which misses, and is no better than guessing one value for all (rev-vdW-DF2 was 4.0 decades off, too high in 8, and misses). About half of those references are our estimates from the dose that saturates a face, whereas the calculation is for its best site. The 12 chances that H₂ or CH₄ reacts at a collision with a metal were 1.6 decades off, too high in 12, which passes (rev-vdW-DF2 was 1.0 decades off, too high in 10, and passes). The 43 full layers' densities were 27% off, which misses. On metals the outcome was right for 42 of 43 molecules that react on heating, and 18 of 27 that leave whole, which misses. Another 5 of its slowest cases hadn't ended. No rate was checked for a precursor of Mo, Ru or Hf, on a native oxide, or for any precursor on a layer. Such calculations failed our test of whether they predict a measured selectivity. A kinetic rule, which we fixed beforehand, turned their energies into a call of growth on one surface, on the other, or with no selectivity. It was right for 22 of 50 published cases (44%), where always saying “no selectivity” is right for 25. Of the 25 selective cases it got 6 and had 3 backwards, and it called 9 of the other 25 selective. Where all the functionals agreed it was right for 19 of 38. On 24 further cases it got 11, as does that same guess. This tests the slabs, the energies and that rule together, and says nothing of any one energy's accuracy. The simpler comparisons of rates that are given here weren't tested themselves, and neither they nor the methods' agreement should be read as a forecast of whether or where a film grows. Each surface is one small, ideal patch, which is taken to stay as it is. A rate is that of the most reactive site that was found, however scarce, so a face with few such sites can seem as reactive as one with many. Steps, grain boundaries, dirt, later reactions, the precursor's decomposition in the gas and the growth of nuclei are left out, so a ratio of first steps' rates isn't a film's selectivity."], "members": [{"member": "AlN(0001), with NH₂ on three in four of the top Al atoms and NH₃ on the rest", "note": "By r²SCAN+rVV10, on Mo(110) the precursor binds by 5.9 eV and stays, and is assumed to be taken up at every collision, which is an upper limit, as any barrier on its way in is left out. On Mo(110) its bound state already has a bond far longer than in the gas, and so is partly reacted. On AlN the precursor is taken up by reacting (Mo(cht)(CO)₃ → Mo(cht)(CO)₂* + CO), at under 10^-10 s⁻¹. Its calculated uptake is at least tenfold faster on Mo(110) by all 3 methods. Its binding on Mo(110) has these doubts. The bound molecule has a bond far longer than in the gas (Mo–C, by 48%), so it's only loosely called whole. Its binding, and the barriers that count from it, are those of a molecule that has already opened or partly come apart. Its binding on AlN has these doubts. The loss of its triene wasn't among the sorts that were searched, and might be faster than any that is given.", "r²SCAN+rVV10": 15.8, "rev-vdW-DF2": 17.2, "optB88-vdW": 14.2}, {"member": "amorphous SiO₂ with 4.1 OH per nm²", "note": "By r²SCAN+rVV10, on Mo(110) the precursor binds by 5.9 eV and stays, and is assumed to be taken up at every collision, which is an upper limit, as any barrier on its way in is left out. On Mo(110) its bound state already has a bond far longer than in the gas, and so is partly reacted. On SiO₂ the precursor is taken up by reacting (O–H* + Mo(cht)(CO)₃ → O–Mo(CO)₃(cht·H)*), at about 10^-4 s⁻¹, or at about 10^-2 s⁻¹ if that product, which can fall back, is used up at once. On SiO₂ that reaction may have an easier way than the one that is given, so the rate may be too low. Its calculated uptake is at least tenfold faster on Mo(110) by all 3 methods. Its binding on Mo(110) has these doubts. The bound molecule has a bond far longer than in the gas (Mo–C, by 48%), so it's only loosely called whole. Its binding, and the barriers that count from it, are those of a molecule that has already opened or partly come apart. Its binding on SiO₂ has these doubts. The loss of its triene wasn't among the sorts that were searched, and might be faster than any that is given. Its reaction on SiO₂ has these doubts. A path with a saddle 0.14 eV lower was passed over, for its poorer product or its other stages."}, {"member": "amorphous Si₃N₄ with 4.3 NH₂ and 4.3 NH per nm²", "note": "By r²SCAN+rVV10, on Mo(110) the precursor binds by 5.9 eV and stays, and is assumed to be taken up at every collision, which is an upper limit, as any barrier on its way in is left out. On Mo(110) its bound state already has a bond far longer than in the gas, and so is partly reacted. On Si₃N₄ the precursor is taken up by reacting (Mo(cht)(CO)₃ → Mo(cht)(CO)₂* + CO), at about 10^-8 s⁻¹, or at very roughly 10^-3 s⁻¹ if the product of another path (N–H* + Mo(cht)(CO)₃ → N–Mo(CO)₃(cht·H)*), which can fall back, is used up at once. Its calculated uptake is at least tenfold faster on Mo(110) by all 3 methods. Its binding on Mo(110) has these doubts. The bound molecule has a bond far longer than in the gas (Mo–C, by 48%), so it's only loosely called whole. Its binding, and the barriers that count from it, are those of a molecule that has already opened or partly come apart. Its binding on Si₃N₄ has these doubts. D3's coefficients for Mo switch near these structures, by a step of about 0.12 eV for each such atom, so HSE06-D3(BJ)'s values are less sure. The loss of its triene wasn't among the sorts that were searched, and might be faster than any that is given."}, {"member": "amorphous Ta₂O₅ with 4.7 OH per nm²", "note": "By r²SCAN+rVV10, on Mo(110) the precursor binds by 5.9 eV and stays, and is assumed to be taken up at every collision, which is an upper limit, as any barrier on its way in is left out. On Mo(110) its bound state already has a bond far longer than in the gas, and so is partly reacted. On Ta₂O₅ the precursor is taken up by reacting (Mo(cht)(CO)₃ → Mo(cht)(CO)₂* + CO), at about 10^-5 s⁻¹, or at about 10^-1 s⁻¹ if the product of another path (O–H* + Mo(cht)(CO)₃ → O–Mo(CO)₃(cht·H)*), which can fall back, is used up at once. Its calculated uptake is at least tenfold faster on Mo(110) by all 3 methods. Its binding on Mo(110) has these doubts. The bound molecule has a bond far longer than in the gas (Mo–C, by 48%), so it's only loosely called whole. Its binding, and the barriers that count from it, are those of a molecule that has already opened or partly come apart. Its binding on Ta₂O₅ has these doubts. The loss of its triene wasn't among the sorts that were searched, and might be faster than any that is given."}, {"member": "amorphous TiO₂ with 4.1 OH per nm²", "note": "By r²SCAN+rVV10, on Mo(110) the precursor binds by 5.9 eV and stays, and is assumed to be taken up at every collision, which is an upper limit, as any barrier on its way in is left out. On Mo(110) its bound state already has a bond far longer than in the gas, and so is partly reacted. On TiO₂ the precursor is taken up by reacting (O–H* + Mo(cht)(CO)₃ → O–Mo(CO)₃(cht·H)*), at about 10^-7 s⁻¹, or at about 10^1 s⁻¹ if that product, which can fall back, is used up at once. Its calculated uptake is at least tenfold faster on Mo(110) by all 3 methods. Its binding on Mo(110) has these doubts. The bound molecule has a bond far longer than in the gas (Mo–C, by 48%), so it's only loosely called whole. Its binding, and the barriers that count from it, are those of a molecule that has already opened or partly come apart. Its binding on TiO₂ has these doubts. The loss of its triene wasn't among the sorts that were searched, and might be faster than any that is given."}, {"member": "hydroxylated monoclinic ZrO₂(-111), with 4.5 bridging OH per nm²", "note": "By r²SCAN+rVV10, on Mo(110) the precursor binds by 5.9 eV and stays, and is assumed to be taken up at every collision, which is an upper limit, as any barrier on its way in is left out. On Mo(110) its bound state already has a bond far longer than in the gas, and so is partly reacted. On ZrO₂ the precursor is taken up by reacting (O–H* + Mo(cht)(CO)₃ → O–Mo(CO)₃(cht·H)*), at about 10^-9 s⁻¹, or at about 10^2 s⁻¹ if that product, which can fall back, is used up at once. Its calculated uptake is at least tenfold faster on Mo(110) by all 3 methods. Its binding on Mo(110) has these doubts. The bound molecule has a bond far longer than in the gas (Mo–C, by 48%), so it's only loosely called whole. Its binding, and the barriers that count from it, are those of a molecule that has already opened or partly come apart. Its binding on ZrO₂ has these doubts. The face has rearranged under the bound molecule, in that 1 of its Zr–O bonds parted. The binding includes that, and no barrier to it was searched for. The lowest pose, at -1.24 eV in r²SCAN+rVV10, has one of the molecule's own bonds open. It isn't taken as the bound molecule, as a reaction's path opens such a bond on its way. That can be easy, and a molecule that settles in that pose is held more firmly, and may face higher barriers, than is given. The loss of its triene wasn't among the sorts that were searched, and might be faster than any that is given."}, {"member": "methylated amorphous SiO₂ (a model of SiOCH), with 2.8 Si–CH₃ and 1.4 OH per nm²", "note": "By r²SCAN+rVV10, on Mo(110) the precursor binds by 5.9 eV and stays, and is assumed to be taken up at every collision, which is an upper limit, as any barrier on its way in is left out. On Mo(110) its bound state already has a bond far longer than in the gas, and so is partly reacted. On SiOCH the precursor is taken up by reacting (O–H* + Mo(cht)(CO)₃ → O–Mo(CO)₃(cht·H)*), at about 10^-10 s⁻¹, or at about 10^-3 s⁻¹ if that product, which can fall back, is used up at once. On SiOCH that reaction may have an easier way than the one that is given, so the rate may be too low. Its calculated uptake is at least tenfold faster on Mo(110) by all 3 methods. Its binding on Mo(110) has these doubts. The bound molecule has a bond far longer than in the gas (Mo–C, by 48%), so it's only loosely called whole. Its binding, and the barriers that count from it, are those of a molecule that has already opened or partly come apart. Its binding on SiOCH has these doubts. The loss of its triene wasn't among the sorts that were searched, and might be faster than any that is given. Its reaction on SiOCH has these doubts. Another proposed path, which might be lower, came to nothing in DFT. A path with a saddle 0.11 eV lower was passed over, for its poorer product or its other stages."}, {"member": "β-Si₃N₄(0001) with 6.0 OH and 6.0 NH per nm²", "note": "By r²SCAN+rVV10, on Mo(110) the precursor binds by 5.9 eV and stays, and is assumed to be taken up at every collision, which is an upper limit, as any barrier on its way in is left out. On Mo(110) its bound state already has a bond far longer than in the gas, and so is partly reacted. On hydroxylated Si₃N₄ the precursor is taken up by reacting (Mo(cht)(CO)₃ → Mo(cht)(CO)₂* + CO), at about 10^-8 s⁻¹, or at about 10^-7 s⁻¹ if the product of another path (O–H* + Mo(cht)(CO)₃ → O–Mo(CO)₃(cht·H)*), which can fall back, is used up at once. On hydroxylated Si₃N₄ part of that reaction's way has no calculated top, so the rate may be too high. Its calculated uptake is at least tenfold faster on Mo(110) by all 3 methods. Its binding on Mo(110) has these doubts. The bound molecule has a bond far longer than in the gas (Mo–C, by 48%), so it's only loosely called whole. Its binding, and the barriers that count from it, are those of a molecule that has already opened or partly come apart. Its binding on hydroxylated Si₃N₄ has these doubts. D3's coefficients for Mo switch near these structures, by a step of about 0.11 eV for each such atom, so HSE06-D3(BJ)'s values are less sure. The loss of its triene wasn't among the sorts that were searched, and might be faster than any that is given. Its reaction on hydroxylated Si₃N₄ has these doubts. "}]}, {"quantity": "the precursor's binding energy on the first clean surface less that on the second, in eV, which is negative where the first binds it more strongly", "methods_and_checks": ["Plane-wave PAW DFT, on periodic slabs. Learned potentials quenched any glass and proposed the poses and paths, and r²SCAN+rVV10 refined the lowest, so it gives the structures, bond lengths and charges. The other functionals' energies are single points on those structures, with hybrids only where the slab has a gap. A lower pose or path may exist, and only a few sorts of first reaction were searched. This method's transition states missed our check against measurements: r²SCAN+rVV10 put 18 of 19, mostly of small molecules on silicon and metals, lower against the gas than experiments do, and was off by 0.38 eV on average (76% of their mean size, or 3.7 decades in a rate at 250 °C), and rev-vdW-DF2 by 0.30 eV (59%). A second check judged r²SCAN+rVV10's mean errors by pass marks that we fixed beforehand. Its measurements are mostly of small molecules, and its desorptions mostly of weakly bound ones, near 200 K. The 55 free-energy barriers to desorption from metals were 22% off, mostly too high, which passes, but is no better than guessing one value for all (rev-vdW-DF2 was 30% off, mostly too low, and misses). Without Au and Ag r²SCAN+rVV10's error is 32%, which would miss. The 31 on bare oxides and graphite were 18% off, which passes (rev-vdW-DF2 was 29% off, and misses). The 20 prefactors of desorption were 1.5 decades off, mostly too high, which only just passes, but is no better than guessing one value for all. The 16 free-energy barriers to a first reaction on metals were 26% off, mostly too low, which misses (rev-vdW-DF2 was 26% off, mostly too low, and misses). The 14 free-energy barriers to a layer's decomposition on metals were 51% off, mostly too high, which misses, and is no better than guessing one value for all (rev-vdW-DF2 was 50% off, and misses). The worst was four times too high, in a perfect layer that left its fragments no free site, and 3 more layers gave no value. The 10 chances that a precursor reacts at a collision were 4.2 decades off, too high in 8, which misses, and is no better than guessing one value for all (rev-vdW-DF2 was 4.0 decades off, too high in 8, and misses). About half of those references are our estimates from the dose that saturates a face, whereas the calculation is for its best site. The 12 chances that H₂ or CH₄ reacts at a collision with a metal were 1.6 decades off, too high in 12, which passes (rev-vdW-DF2 was 1.0 decades off, too high in 10, and passes). The 43 full layers' densities were 27% off, which misses. On metals the outcome was right for 42 of 43 molecules that react on heating, and 18 of 27 that leave whole, which misses. Another 5 of its slowest cases hadn't ended. No rate was checked for a precursor of Mo, Ru or Hf, on a native oxide, or for any precursor on a layer. These are calculated steps on ideal slabs, and no forecast of whether or where a film grows, even where the methods agree. A rule that we built on such steps called 22 of 50 published cases of selective deposition rightly (44%), where always saying “no selectivity” gets 25."], "members": [{"member": "AlN(0001), with NH₂ on three in four of the top Al atoms and NH₃ on the rest", "note": "Its binding on Mo(110) has these doubts. The bound molecule has a bond far longer than in the gas (Mo–C, by 48%), so it's only loosely called whole. Its binding, and the barriers that count from it, are those of a molecule that has already opened or partly come apart. Its binding on AlN has these doubts. The loss of its triene wasn't among the sorts that were searched, and might be faster than any that is given.", "r²SCAN+rVV10": -5.22, "rev-vdW-DF2": -4.72, "optB88-vdW": -4.13}, {"member": "amorphous SiO₂ with 4.1 OH per nm²", "note": "Its binding on Mo(110) has these doubts. The bound molecule has a bond far longer than in the gas (Mo–C, by 48%), so it's only loosely called whole. Its binding, and the barriers that count from it, are those of a molecule that has already opened or partly come apart. Its binding on SiO₂ has these doubts. The loss of its triene wasn't among the sorts that were searched, and might be faster than any that is given.", "r²SCAN+rVV10": -4.8, "rev-vdW-DF2": -4.29, "optB88-vdW": -3.56}, {"member": "amorphous Si₃N₄ with 4.3 NH₂ and 4.3 NH per nm²", "note": "Its binding on Mo(110) has these doubts. The bound molecule has a bond far longer than in the gas (Mo–C, by 48%), so it's only loosely called whole. Its binding, and the barriers that count from it, are those of a molecule that has already opened or partly come apart. Its binding on Si₃N₄ has these doubts. D3's coefficients for Mo switch near these structures, by a step of about 0.12 eV for each such atom, so HSE06-D3(BJ)'s values are less sure. The loss of its triene wasn't among the sorts that were searched, and might be faster than any that is given.", "r²SCAN+rVV10": -5.03, "rev-vdW-DF2": -4.54, "optB88-vdW": -3.95}, {"member": "amorphous Ta₂O₅ with 4.7 OH per nm²", "note": "Its binding on Mo(110) has these doubts. The bound molecule has a bond far longer than in the gas (Mo–C, by 48%), so it's only loosely called whole. Its binding, and the barriers that count from it, are those of a molecule that has already opened or partly come apart. Its binding on Ta₂O₅ has these doubts. The loss of its triene wasn't among the sorts that were searched, and might be faster than any that is given.", "r²SCAN+rVV10": -4.53, "rev-vdW-DF2": -4.11, "optB88-vdW": -3.4}, {"member": "amorphous TiO₂ with 4.1 OH per nm²", "note": "Its binding on Mo(110) has these doubts. The bound molecule has a bond far longer than in the gas (Mo–C, by 48%), so it's only loosely called whole. Its binding, and the barriers that count from it, are those of a molecule that has already opened or partly come apart. Its binding on TiO₂ has these doubts. The loss of its triene wasn't among the sorts that were searched, and might be faster than any that is given.", "r²SCAN+rVV10": -4.85, "rev-vdW-DF2": -4.44, "optB88-vdW": -3.75}, {"member": "hydroxylated monoclinic ZrO₂(-111), with 4.5 bridging OH per nm²", "note": "Its binding on Mo(110) has these doubts. The bound molecule has a bond far longer than in the gas (Mo–C, by 48%), so it's only loosely called whole. Its binding, and the barriers that count from it, are those of a molecule that has already opened or partly come apart. Its binding on ZrO₂ has these doubts. The face has rearranged under the bound molecule, in that 1 of its Zr–O bonds parted. The binding includes that, and no barrier to it was searched for. The lowest pose, at -1.24 eV in r²SCAN+rVV10, has one of the molecule's own bonds open. It isn't taken as the bound molecule, as a reaction's path opens such a bond on its way. That can be easy, and a molecule that settles in that pose is held more firmly, and may face higher barriers, than is given. The loss of its triene wasn't among the sorts that were searched, and might be faster than any that is given.", "r²SCAN+rVV10": -4.81, "rev-vdW-DF2": -4.46, "optB88-vdW": -3.84}, {"member": "methylated amorphous SiO₂ (a model of SiOCH), with 2.8 Si–CH₃ and 1.4 OH per nm²", "note": "Its binding on Mo(110) has these doubts. The bound molecule has a bond far longer than in the gas (Mo–C, by 48%), so it's only loosely called whole. Its binding, and the barriers that count from it, are those of a molecule that has already opened or partly come apart. Its binding on SiOCH has these doubts. The loss of its triene wasn't among the sorts that were searched, and might be faster than any that is given.", "r²SCAN+rVV10": -5.12, "rev-vdW-DF2": -4.6, "optB88-vdW": -3.95}, {"member": "β-Si₃N₄(0001) with 6.0 OH and 6.0 NH per nm²", "note": "Its binding on Mo(110) has these doubts. The bound molecule has a bond far longer than in the gas (Mo–C, by 48%), so it's only loosely called whole. Its binding, and the barriers that count from it, are those of a molecule that has already opened or partly come apart. Its binding on hydroxylated Si₃N₄ has these doubts. D3's coefficients for Mo switch near these structures, by a step of about 0.11 eV for each such atom, so HSE06-D3(BJ)'s values are less sure. The loss of its triene wasn't among the sorts that were searched, and might be faster than any that is given.", "r²SCAN+rVV10": -5.12, "rev-vdW-DF2": -4.67, "optB88-vdW": -4.04}]}]}